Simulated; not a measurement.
{"step": "Mo(CH2CHCH2)* → Mo* + CH2CHCH2*", "face": "Mo(321)", "about": "Part of a network of reactions for the thermal atomic layer deposition of Mo on itself. The slab was cut from the crystal at rev-vdW-DF2's lattice (a = 3.149 Å), and is 8.2 Å thick, with its lowest 45% of atoms held. It has narrow (110) terraces, between close-packed steps. In rev-vdW-DF2's tests of this slab with Cl, CO and an adatom, a finer k-mesh than the energies' moved an energy of adsorption by up to 0.02 eV (0.9%), a wider cell (where the site was the same) by 0.010 eV (0.5%), and more held layers by 0.007 eV (0.4%), where the percentages are of those energies' mean size.", "method": "Plane-wave PAW DFT in our DFT code. rev-vdW-DF2 made the structures and vibrations, from starts that learned potentials proposed, and r²SCAN+rVV10, optB88-vdW and RPBE are single points on those structures. optB88-vdW is close kin to rev-vdW-DF2, so their agreement shows little, and RPBE has no dispersion, so it binds large fragments too weakly. A star marks what is adsorbed. Each fragment is alone in its cell on a clean face, where a film that grows is crowded and rough. Energies are electronic, with no zero-point energy unless they say so. The slab is Mo66, with its lowest 30 atoms held, in a cell of 1.11 nm² by 25 Å, with a dipole correction. Its k-mesh is 2×2 shifted for structures and 3×3 for energies, which are extrapolated from a Gaussian smearing of 0.2 eV. Each energy had a search for lower electronic states. rev-vdW-DF2's also tested for a magnet, and the other methods have spin only where it found one. Wavenumbers are with the slab held still, so by the reduced mass the stretch of a bond to one of its atoms is too low, by up to about half where that atom is much the lighter. Reactants and products are each at their lowest found, and apart, from runs that aren't among those timed here. Atoms count as bonded within 1.22 times the sum of their covalent radii plus 0.1 Å, and hollows of different stacking aren't told apart.", "search": "The learned potential PET-MAD began 32 scans, and refined the lowest, which it also tried at 24 other places. Another learned potential climbed from 32 copies of the lowest tops. DFT tried 4 of the lowest paths, and a lower one may exist. Moves between sites and conformers are taken to be faster than the step. One calculator jumped between all these structures, which is the likely cause of any warning on its trajectory's energy.", "known_errors": ["Against 15 barriers of small molecules on Ru, Rh, Ir and NiAl, derived from measurements (three are those of functionals that match molecular beams, one of them RPBE), the mean absolute error was 0.41 eV (46% of the mean size) in rev-vdW-DF2, 0.50 (55%) in r²SCAN+rVV10, 0.35 (39%) in optB88-vdW and 0.16 (18%) in RPBE. On average rev-vdW-DF2 put the 7 from the gas 0.56 eV (77%) too low, the 5 splittings on the surface 0.29 eV (31%) too low and the 3 recombinations 0.28 eV (22%) too high. In rev-vdW-DF2, 29 differences between them of over 0.2 eV (0.87 on average) were 58% off, and 86% had the right sign. So rev-vdW-DF2 missed our pass mark (0.2 eV and 25%, with differences under 50% off and 85% right in sign). RPBE met it. Trends between faces are barely tested. No measured case had a halogen, a precursor or a large ligand, or was on Mo or a silicide.", "In all 26 whole reactions that were checked against tabulated enthalpies (of metal halides, carbonyls and RuO₄), all four methods put the way from the gaseous precursor to the film too far uphill, by a mean 1.6 to 1.9 eV a molecule (47% to 57% of the mean size). Their spread doesn't show this error, and how it's shared among the steps is unknown.", "A random 162 steps were searched again on PET-MAD alone, about three times as hard and from another seed. In rev-vdW-DF2 its top was over 0.1 eV lower (about 14% of a typical barrier) in 24, and that much higher in 11. Only 10 of the lower ones were converged saddles that lead to the products, and those were at most 0.5 eV lower.", "As a test of the program alone, VASP made r²SCAN+rVV10 single points on the same structures for 1099 steps of smaller fragments without spin. Its barriers differed from our DFT code's by a mean 0.004 eV (0.6% of their mean size), and by at most 0.03."], "outcome": "The top is a saddle that was converged on DFT's forces, with a negative curvature along its mode. DFT relaxations from its two sides gave the structures before and after it. Those could stop at 0.05 eV/Å, so either may be a shelf and no true minimum.", "top_above_the_reactants_eV": {"rev-vdW-DF2": 0.62, "r²SCAN+rVV10": 0.63, "optB88-vdW": 0.63, "RPBE": 0.68, "range": "0.06 eV, 9% of their mean size (0.01 eV without RPBE)"}, "reaction_energy_eV": {"rev-vdW-DF2": -0.01, "r²SCAN+rVV10": 0.02, "optB88-vdW": -0.06, "RPBE": -0.09, "range": "0.11 eV, of values near zero (0.08 eV without RPBE)", "signs": "too near zero to tell"}, "rates": {"about": "By transition-state theory, at kT/h over the highest in free energy of the top and the two sides, with no tunnelling, diffusion or count of equivalent paths. Where two fragments meet, a constant is per site, and is to be multiplied by both coverages. The adsorbate's atoms vibrate harmonically on a rigid slab, with imaginary modes and those under 50 cm⁻¹ raised to that, which understates the entropy of what is loosely bound.", "°C": [200, 300, 400], "forward": {"rev-vdW-DF2_zero_point_change_to_the_top_eV": -0.02, "rev-vdW-DF2_prefactor_over_the_top_at_300_°C_per_s": "1.2e+13", "log10_rate_constant_per_s": {"rev-vdW-DF2": [6.7, 7.8, 8.6], "r²SCAN+rVV10": [6.5, 7.7, 8.5], "optB88-vdW": [6.6, 7.7, 8.6], "RPBE": [6.0, 7.3, 8.2], "range": [0.7, 0.5, 0.4], "range_without_RPBE": [0.2, 0.1, 0.1]}}, "backward": {"rev-vdW-DF2_zero_point_change_to_the_top_eV": -0.04, "rev-vdW-DF2_prefactor_over_the_top_at_300_°C_per_s": "3.2e+12", "log10_rate_constant_per_s": {"rev-vdW-DF2": [6.2, 7.3, 8.1], "r²SCAN+rVV10": [6.3, 7.4, 8.2], "optB88-vdW": [5.6, 6.8, 7.7], "RPBE": [4.7, 6.0, 7.0], "range": [1.6, 1.4, 1.2], "range_without_RPBE": [0.7, 0.6, 0.5]}}}, "in_rev-vdW-DF2": {"apart": {"Mo(CH2CHCH2)*": "Mo to 6 Mo; C to 2 Mo (×2); C to 1 Mo", "Mo*": "Mo to 6 Mo", "CH2CHCH2*": "C to 2 Mo (×2); C to 1 Mo"}, "along_the_path": {"before": {"eV_against_the_top_on_the_structures_mesh": -0.4, "parting_Mo1–C7_Å": 2.62, "bonded": "Mo to 6 Mo; C to 2 Mo (×2); C to 1 Mo"}, "top": {"eV_against_the_top_on_the_structures_mesh": 0.0, "parting_Mo1–C7_Å": 2.86, "bonded": "Mo to 6 Mo; C to 2 Mo (×2); C to 1 Mo"}, "after": {"eV_against_the_top_on_the_structures_mesh": -0.06, "parting_Mo1–C7_Å": 3.25, "bonded": "Mo to 6 Mo; C to 2 Mo (×3); H to 1 Mo (×2)"}}, "at_the_top": {"bonds_to_the_slab_Å": {"Mo1–Mo(s)": [2.4, 2.57, 2.73, 2.85, 2.98, 3.0], "C2–Mo(s)": [2.33, 2.69], "C5–Mo(s)": [2.24], "C7–Mo(s)": [2.31, 2.59]}, "own_bonds_Å": {"C2–H3": 1.11, "C2–H4": 1.11, "C2–C5": 1.45, "C5–H6": 1.1, "C5–C7": 1.45, "C7–H8": 1.12, "C7–H9": 1.1}, "bader_charge_e": -0.82, "bader_charges_e": {"Mo1": -0.04, "C2": -0.35, "H3": 0.02, "H4": 0.01, "C5": -0.15, "H6": 0.03, "C7": -0.34, "H8": -0.01, "H9": 0.01}, "work_function_eV": {"clean": 4.45, "with_it": 3.94}, "d_band_centre_of_the_bonded_atoms_when_clean_eV": -0.2, "largest_move_of_a_slab_atom_Å": 0.16, "wavenumbers_cm-1": "40i 88 96 108 127 210 256 340 352 478 615 651 767 903 918 931 952 1145 1165 1312 1367 1378 2788 2823 2911 2932 2971", "structure_Å": "Mo1 0.00 0.00 0.69; C2 -1.09 -4.16 1.72; H3 -0.20 -4.20 2.38; H4 -1.55 -5.17 1.64; C5 -2.09 -3.13 1.92; H6 -3.14 -3.43 1.90; C7 -1.79 -1.72 2.11; H8 -2.70 -1.11 2.32; H9 -0.98 -1.43 2.80; Mo(s) -0.87 0.13 -1.54; Mo(s) 1.18 -1.76 -1.42; Mo(s) 2.07 0.65 -0.67; Mo(s) 0.10 2.50 -0.67; Mo(s) -2.86 -0.55 0.06; Mo(s) -0.94 -2.49 0.10; Mo(s) -1.87 -4.97 -0.72"}}, "run_times": ["a search for a fragment's poses with the learned potential PET-MAD (75 atoms): 855 s on 16 vCPUs (Intel Xeon).", "a search for a step's saddles with the learned potential PET-MAD (75 atoms): 1,197 s on 16 vCPUs (AMD EPYC).", "rev-vdW-DF2 search for a saddle and its ends in our DFT code, with the learned potential PET-MAD choosing the steps, 2 runs (75 atoms): 727 to 996 s each on 16 vCPUs (AMD EPYC).", "rev-vdW-DF2 relaxation of a slab in our DFT code (66 atoms): 29 s on 16 vCPUs (AMD EPYC).", "rev-vdW-DF2 single point on a slab in our DFT code, with a search for lower electronic states, 3 runs (66 to 75 atoms): 16 to 329 s each on 16 vCPUs (AMD EPYC).", "r²SCAN+rVV10 single point on a slab in our DFT code, with a search for lower electronic states, 2 runs (66 to 75 atoms): 117 to 521 s each on 16 vCPUs (AMD EPYC, Intel Xeon).", "optB88-vdW single point on a slab in our DFT code, with a search for lower electronic states, 2 runs (66 to 75 atoms): 36 to 61 s each on 16 vCPUs (AMD EPYC).", "RPBE single point on a slab in our DFT code, with a search for lower electronic states, 2 runs (66 to 75 atoms): 34 to 174 s each on 16 vCPUs (AMD EPYC, Intel Xeon).", "searches for saddles and their ends with a learned potential, and not DFT (75 atoms): 26 s on one shared H100.", "rev-vdW-DF2 force constants of an adsorbate by finite differences in our DFT code, 2 runs (75 atoms): 303 to 508 s each on 16 vCPUs (AMD EPYC)."]}